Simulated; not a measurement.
{"step": "Si–H + NH₃ → Si–NH₂ + H₂", "site": "a dangling bond on Si, backed by three Si", "place": "0.9 Å into the Si from interface 1, the upper (001) face of Si under Al₂O₃", "stack": "Al₂O₃ on Si(001)", "series": ["a molecule that takes the H off one passivated site (at H108, a dangling bond on Si, backed by three Si) in a stack of Al₂O₃ on Si(001), by the molecule", "the step X–H + NH₃ → X–NH₂ + H₂ (X is the site's own atom), at the dangling bonds in a stack of Al₂O₃ on Si(001)"], "model": "The clean cell has 255 atoms and is 10.9 × 10.9 Å in the plane. It repeats 17 Å of Si and 15 Å of amorphous Al₂O₃, with no vacuum. The cell is a periodic stack of 17 Å of Si(001), at its own r²SCAN lattice in the plane, and 15 Å of amorphous Al₂O₃, of about 3.2 g/cm³. The channel's two faces have 24 Si–O and 4 Si–H bonds, and 2 Si–Si between their own atoms. The film has just enough oxygen to close every shell. The learned potentials NEP89 and PET-MAD melted the film and cooled it over about 110 ps, with restraints that kept the faces' chosen bonds, the layers and a small dipole, and kept it from crystallising. It was chosen from several such quenches for a clean gap and a weak field in the channel, in r²SCAN. r²SCAN made and undid 12 defects in it, to let it settle, and relaxed its atoms and its period. A real interface has many local structures, and this is only one model. The disorder of so small a cell leaves a built-in field of about 0.7 V/nm in the film, in HSE06, which shifts its levels with depth.", "method": "Plane-wave PAW DFT in our DFT code, with waves that fade out about a cutoff of 510 eV and end at 561, the one k-point (¼, ¼, ¼) and 0.01 eV of Gaussian smearing. A model of springs sketched routes for this step, with its possible partners and the sides from which they meet. PET-MAD and another learned potential followed those, and proposed 5 routes. The meta-GGA r²SCAN took a single point at each one's top, and relaxed the ends of the lowest 3, with all atoms free in a fixed lattice. It ran a climbing-image nudged elastic band of five inner images on 2 of them, and the one with about the lowest top is given, with a preference for the named bonds and for low ends. The screened hybrid HSE06 then relaxed that route's ends and band again. The values in the double range-separated hybrid HISS are single points on HSE06's structures. The values in r²SCAN+rVV10 and the GGA RPBE are single points on r²SCAN's structures. The periodic images of each stage's fitted dipole are removed by this study's own model of layered dielectrics. Every functional's start, top and end were solved with a search for lower electronic states. This is one step at one site of one model, and another mechanism can be lower. The energies have no vibrations, tunnelling or temperature.", "known_errors": "Against 10 measured activation energies of H₂'s reaction with dangling bonds and of the H's loss, with zero-point terms, HSE06 was 0.35 eV off on average (16% of their size). That missed our marks, but beat predicting no change between like cases. The others' mean misses were: HISS 0.36 eV (17%), r²SCAN 0.39 eV (18%). At the Si and Ge of a channel, its barriers counted from H₂ in the gas were on average 0.33 eV too low (21%), and its energies to free an H atom 0.48 eV too high (18%). Some of the measured barriers count from H₂ dissolved in the oxide, which could move that first error by 0.1 eV (6%) either way. Those are all in Si, SiGe, SiC or SiO₂, and no other material's, passivant's or step's energy was checked. In 162 cases drawn at random, a wider search from another seed found a top over 0.1 eV lower in r²SCAN for 11, by up to 1.05 eV (65% of its barrier). In 124 cases, VASP's r²SCAN barrier on the same structures differed by 0.01 eV on average (0.9%).", "notes": ["In HSE06 and r²SCAN the program warned that an end may lie above its minimum, which would make the barrier from it too low.", "In HSE06 the path passes a well of at least 0.26 eV, so it is more than one step, and only one of its tops was climbed.", "In HSE06 the path dips at least 0.21 eV under its start on that side of the top, so the barrier from that dip is higher.", "In r²SCAN the path passes a well of at least 0.30 eV, so it is more than one step, and only one of its tops was climbed.", "In r²SCAN the path dips at least 0.18 eV under its start on that side of the top, so the barrier from that dip is higher."], "conventions": "The reaction energy is the end's less the start's. Each is this route's own local minimum, with the reactants or the products side by side, and their lowest form can lie well under it. Atoms keep their numbers in the clean stack, but for added ones and the site's own H, which follow those, and z runs across the layers. Each near atom is given in one periodic image, so a bond may cross the cell's edge. An IAO charge is an atom's charge in our DFT code's intrinsic atomic orbitals.", "bonds_in_HSE06": {"broken": ["Si97–H256", "N257–H260"], "formed": ["Si97–N257", "Al127–N257", "Al137–O216", "H256–H260"]}, "barrier_eV": {"HSE06": 0.91, "HISS": 1.0, "r²SCAN": 0.91, "r²SCAN+rVV10": 0.93, "RPBE": 0.95}, "reverse_barrier_eV": {"HSE06": 1.53, "HISS": 1.64, "r²SCAN": 1.51, "r²SCAN+rVV10": 1.51, "RPBE": 1.49}, "reaction_energy_eV": {"HSE06": -0.62, "HISS": -0.64, "r²SCAN": -0.6, "r²SCAN+rVV10": -0.58, "RPBE": -0.54}, "eV over the neutral passivated site alone and NH₃ in the gas": {"start": {"HSE06": 0.96, "HISS": 0.91, "r²SCAN": 0.73, "r²SCAN+rVV10": 0.44, "RPBE": 1.54}, "top": {"HSE06": 1.87, "HISS": 1.91, "r²SCAN": 1.64, "r²SCAN+rVV10": 1.37, "RPBE": 2.49}, "end": {"HSE06": 0.34, "HISS": 0.27, "r²SCAN": 0.13, "r²SCAN+rVV10": -0.15, "RPBE": 1.0}}, "agreement_of_the_functionals": {"spread_of_the_barrier": "0.09 eV, or 10% of HSE06's barrier", "all_give_the_reaction_energy_one_sign": true}, "paths": {"HSE06": {"distance_along_it_angstrom": [0.0, 2.46, 4.77, 7.22, 10.01, 11.8, 12.74], "uncorrected_energy_eV": [0.0, 0.02, 0.05, -0.21, 0.91, -0.52, -0.62], "lengths_angstrom": {"Si97–H256": [1.5, 1.51, 1.52, 2.79, 2.86, 3.07, 2.66], "Si97–N257": [3.0, 1.97, 1.9, 1.84, 1.77, 1.79, 1.79], "Al127–N257": [3.82, 3.44, 3.27, 2.97, 2.61, 2.01, 1.99], "Al137–O216": [2.8, 3.01, 3.06, 2.97, 2.95, 2.18, 2.02], "H256–H260": [2.08, 2.0, 2.19, 3.2, 1.0, 0.74, 0.75], "N257–H260": [1.02, 1.02, 1.02, 1.03, 1.34, 2.45, 3.16]}}, "r²SCAN": {"distance_along_it_angstrom": [0.0, 2.52, 4.92, 7.36, 10.17, 12.1, 13.08], "uncorrected_energy_eV": [0.0, 0.02, 0.11, -0.18, 0.91, -0.53, -0.6], "lengths_angstrom": {"Si97–H256": [1.5, 1.5, 1.52, 2.79, 2.87, 3.21, 2.67], "Si97–N257": [3.02, 1.98, 1.9, 1.84, 1.78, 1.79, 1.79], "Al127–N257": [3.82, 3.44, 3.29, 2.98, 2.65, 2.01, 2.0], "Al137–O216": [2.77, 2.99, 3.05, 2.96, 2.96, 2.14, 2.05], "H256–H260": [2.08, 2.01, 2.19, 3.23, 1.01, 0.74, 0.75], "N257–H260": [1.02, 1.03, 1.02, 1.03, 1.34, 2.5, 3.15]}}}, "hydrogen's_vibrations_in_r²SCAN": {"moving_atoms_with_all_others_held": ["H256", "H260"], "harmonic_modes_per_cm": {"start": [679, 888, 988, 1378, 2113, 3184], "top": ["911i", 716, 1150, 1416, 1527, 1597], "end": [400, 419, 511, 681, 798, 4190]}, "zero_point_energy_to_add_eV": {"barrier": {"H": -0.175, "D": -0.124}, "reverse_barrier": {"H": -0.037, "D": -0.026}, "reaction_energy": {"H": -0.138, "D": -0.098}}}, "rates": {"about": "Estimates as (kT/h) exp(−barrier/kT), with any zero-point term above, and with no entropy or tunnelling. They are for atoms that already lie as at that end, so the supply of a reactant isn't in them. A barrier under 0.15 eV has none, nor has a path with no top between its ends, or an end that is held or that lies over a dip. The isotope ratio is from the harmonic partition functions of the modes above. An error of 0.1 eV is a factor of 18 at 125 °C, and of 6 at 400 °C.", "reverse at 125 °C": {"log10_per_second": {"HSE06": -6.0, "HISS": -7.4, "r²SCAN": -5.7, "r²SCAN+rVV10": -5.7, "RPBE": -5.5}, "spread_in_decades": 1.9, "rate_over_that_with_D_for_every_moving_H": 2.2}, "reverse at 400 °C": {"log10_per_second": {"HSE06": 2.0, "HISS": 1.1, "r²SCAN": 2.1, "r²SCAN+rVV10": 2.1, "RPBE": 2.3}, "spread_in_decades": 1.2, "rate_over_that_with_D_for_every_moving_H": 2.1}}, "electrons_in_HSE06": {"gap of Si, eV": 1.13, "start": {"iao_charges": {"H256": -0.1, "N257": -0.81, "H258": 0.28, "H259": 0.28, "H260": 0.29, "Si97": 0.08}}, "top": {"iao_charges": {"H256": -0.22, "N257": -0.77, "H258": 0.32, "H259": 0.32, "H260": 0.23, "Si97": 0.34}}, "end": {"iao_charges": {"H256": -0.03, "N257": -0.81, "H258": 0.32, "H259": 0.32, "H260": 0.08, "Si97": 0.35}}}, "ends_in_HSE06": {"start": [{"atom": "H256", "bonds_angstrom": {"Si97": 1.499}}, {"atom": "N257", "bonds_angstrom": {"H258": 1.01, "H259": 1.013, "H260": 1.023}, "bond_angles_degrees": [104.9, 105.1, 106.1]}, {"atom": "H258", "bonds_angstrom": {"N257": 1.01}}, {"atom": "H259", "bonds_angstrom": {"N257": 1.013}}, {"atom": "H260", "bonds_angstrom": {"N257": 1.023}}, {"atom": "Si97", "bonds_angstrom": {"H256": 1.499, "Si94": 2.314, "Si91": 2.321, "Si98": 2.352}, "bond_angles_degrees": [97.0, 104.4, 108.7, 110.8, 111.5, 121.5]}], "end": [{"atom": "H256", "bonds_angstrom": {"H260": 0.753}}, {"atom": "N257", "bonds_angstrom": {"H259": 1.012, "H258": 1.023, "Si97": 1.787, "Al127": 1.994}, "bond_angles_degrees": [104.9, 106.3, 106.6, 109.2, 112.5, 116.6]}, {"atom": "H258", "bonds_angstrom": {"N257": 1.023}}, {"atom": "H259", "bonds_angstrom": {"N257": 1.012}}, {"atom": "H260", "bonds_angstrom": {"H256": 0.753}}, {"atom": "Si97", "bonds_angstrom": {"N257": 1.787, "Si91": 2.313, "Si94": 2.319, "Si98": 2.391}, "bond_angles_degrees": [101.3, 105.6, 107.1, 107.4, 108.8, 124.3]}]}, "near_atoms_in_HSE06_angstrom": {"start": {"H260": [0.86, -3.36, 0.02], "H256": [0.52, -1.32, -0.19], "N257": [0.07, -3.8, -0.47], "H258": [-0.67, -3.11, -0.43], "H259": [-0.24, -4.55, 0.13], "O205": [0.55, 0.25, 1.7], "Si97": [0.78, -1.13, -1.66], "Al153": [1.27, 1.83, 1.26], "O109": [2.39, 0.59, 0.23], "Al127": [1.85, -0.91, 1.3], "Si98": [2.42, 0.54, -1.44], "O245": [-1.91, -1.23, 1.62], "O113": [-2.41, 1.53, 0.49], "Al169": [-0.85, -0.22, 2.63], "Si94": [-1.16, -0.16, -2.46], "Si102": [-2.72, 0.9, -0.94], "O216": [1.76, -2.63, 1.39], "O110": [0.65, 3.25, 0.22], "O239": [0.47, 2.87, 2.59], "Si89": [1.65, 2.39, -2.66], "Si81": [0.17, 1.12, -3.94], "Al249": [-2.09, -3.09, 2.01], "O139": [-0.53, -3.09, 2.83], "Si99": [0.75, 3.98, -1.24], "Si91": [1.67, -3.05, -2.62], "O115": [-2.44, -3.98, 0.49], "Al197": [1.36, 4.24, 1.78], "Al214": [1.07, -3.91, 2.43], "Si104": [-2.84, -4.66, -0.92], "O111": [3.79, -4.0, -0.19], "Si100": [2.94, -4.6, -1.41], "O105": [1.91, 5.1, -0.88], "Si96": [-1.09, 5.16, -2.25], "O213": [0.0, 5.39, 2.12], "O248": [2.43, -5.21, 2.02], "Al137": [3.92, -4.41, 1.47]}, "top, those over 0.1 Å from the start": {"H260": [0.0, 0.0, 0.0], "H256": [0.03, 1.0, -0.1], "N257": [-0.03, -1.32, -0.23], "H258": [-1.02, -1.52, -0.2], "H259": [0.43, -2.04, 0.37], "O205": [0.73, 0.16, 2.06], "Si97": [0.64, -1.16, -1.87], "Al153": [1.03, 1.74, 1.2], "O109": [2.4, 0.32, 0.22], "Al127": [1.95, -0.97, 1.43], "Si98": [2.37, 0.43, -1.43], "O245": [-1.9, -1.22, 1.72], "Al169": [-0.81, -0.31, 2.79], "Si94": [-1.21, -0.05, -2.66], "O216": [1.64, -2.66, 1.33], "O110": [0.65, 3.39, 0.22], "O239": [0.28, 2.86, 2.52], "Si81": [0.22, 1.23, -4.0], "Si91": [1.7, -3.01, -2.72], "O115": [-2.12, -3.87, 0.4], "Si104": [-2.65, -4.54, -0.98], "O105": [1.81, 5.29, -0.93], "Si96": [-1.05, 5.19, -2.34]}, "end, those over 0.1 Å from the start": {"H260": [-0.52, 1.34, -0.03], "H256": [0.02, 1.07, -0.48], "N257": [0.4, -1.68, -0.03], "H258": [-0.5, -1.35, 0.33], "H259": [0.38, -2.69, 0.03], "O205": [0.65, 0.17, 1.91], "Si97": [0.68, -1.19, -1.72], "Al153": [1.31, 1.73, 1.29], "O109": [2.31, 0.48, 0.2], "Al127": [1.78, -1.12, 1.3], "O216": [2.09, -2.91, 1.5], "O110": [0.77, 3.32, 0.25], "O139": [-0.41, -3.03, 2.78], "Si91": [1.69, -3.01, -2.73], "O115": [-2.1, -3.9, 0.39], "Al214": [1.1, -4.04, 2.5], "Si104": [-2.68, -4.57, -0.96], "O105": [1.78, 5.31, -0.91], "O248": [2.46, -5.32, 2.09], "Al137": [3.67, -4.16, 1.49]}}, "other_routes_in_r²SCAN": ["Its top lies 0.00 eV over the given one's, and in it Si97–N257 doesn't change as named."], "run_times": ["r²SCAN relaxation in our DFT code (255 atoms): 63 s on 16 vCPUs (AMD EPYC).", "r²SCAN single point with a search for lower states in our DFT code (255 atoms): 123 s on 16 vCPUs (AMD EPYC).", "sketches of the reaction's routes from a model of springs: 5 s on 2 vCPUs (AMD EPYC).", "searches for saddles and their ends with a learned potential, and not DFT (259 atoms): 64 s on one shared H100.", "r²SCAN single point in our DFT code, 5 runs (259 atoms): 30 to 61 s each on 16 vCPUs (AMD EPYC, AMD EPYC 9755, Intel Xeon 6975P-C).", "r²SCAN relaxation of a reaction's end in our DFT code, 5 runs (259 atoms): 119 to 227 s each on 16 vCPUs (AMD EPYC, Intel Xeon, Intel Xeon 6975P-C).", "r²SCAN relaxation of a reaction's end in our DFT code, 5 runs (259 atoms): 10 to 14 s each on one H100.", "search of the reaction's routes with the learned potential PET-MAD (259 atoms): 1,136 s on 16 vCPUs (AMD EPYC).", "r²SCAN elastic band in our DFT code, 2 runs (259 atoms): 48 to 70 s each on one H100.", "r²SCAN single point with a search for lower states in our DFT code, 3 runs (259 atoms): 11 s each on one H100.", "HSE06 relaxation in our DFT code (255 atoms): 289 s on 16 vCPUs (AMD EPYC).", "HSE06 single point with a search for lower states in our DFT code (255 atoms): 433 s on 32 vCPUs (AMD EPYC).", "HSE06 relaxation of a reaction's end in our DFT code, 2 runs (259 atoms): 17 s each on one H100.", "HSE06 elastic band in our DFT code (259 atoms): 137 s on one H100.", "HSE06 single point with a search for lower states in our DFT code, 3 runs (259 atoms): 32 to 33 s each on one H100.", "HISS single point with a search for lower states in our DFT code, 3 runs (259 atoms): 49 to 50 s each on one H100.", "HISS single point with a search for lower states in our DFT code (255 atoms): 512 s on 32 vCPUs (AMD EPYC).", "RPBE single point with a search for lower states in our DFT code, 3 runs (259 atoms): 10 s each on one H100.", "RPBE single point with a search for lower states in our DFT code (255 atoms): 220 s on 16 vCPUs (Intel Xeon).", "r²SCAN+rVV10 single point with a search for lower states in our DFT code, 3 runs (259 atoms): 11 s each on one H100.", "r²SCAN+rVV10 single point with a search for lower states in our DFT code (255 atoms): 202 s on 16 vCPUs (Intel Xeon).", "r²SCAN displacements of hydrogen in our DFT code, 3 runs (259 atoms): 440 to 542 s each on 16 vCPUs (AMD EPYC 9755)."]}